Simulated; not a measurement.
{"fragment": "MoOBr3", "formula": "MoOBr3", "face": "tetragonal MoSi₂(112)", "about": "Part of a network of reactions for the thermal atomic layer deposition of MoSi2 on itself. The slab was cut from the crystal at rev-vdW-DF2's lattice (a = 3.215, c = 7.867 Å), and is 8.3 Å thick, with its lowest 57% of atoms held and Si outermost. In rev-vdW-DF2 it had the lowest surface energy of 19 endings of 9 low-index faces that aren't polar, each in its smallest cell, at chemical potentials midway between those of the film's equilibria with its two neighbouring solids. In rev-vdW-DF2's tests of this slab with Cl, CO and an adatom, a finer k-mesh than the energies' moved an energy of adsorption by up to 0.02 eV (1.8%), a wider cell (where the site was the same) by 0.03 eV (2.3%), and more held layers by 0.09 eV (7.4%), where the percentages are of those energies' mean size. Its outer atoms shift off their symmetric places, in patterns that lie within 0.02 eV a cell of one another. The film is taken to be this form of the crystal, though it may grow in another, or be amorphous.", "method": "Plane-wave PAW DFT. rev-vdW-DF2 made the structures and vibrations, from starts that learned potentials proposed, and r²SCAN+rVV10, optB88-vdW and RPBE are single points on those structures. optB88-vdW is close kin to rev-vdW-DF2, so their agreement shows little, and RPBE has no dispersion, so it binds large fragments too weakly. A star marks what is adsorbed. Each fragment is alone in its cell on a clean face, where a film that grows is crowded and rough. Energies are electronic, with no zero-point energy unless they say so. The slab is Mo24Si60, with its lowest 48 atoms held, in a cell of 1.24 nm² by 25 Å, with a dipole correction. Its k-mesh is 2×2 shifted for structures and 3×3 for energies, which are extrapolated from a Gaussian smearing of 0.2 eV. Each energy had a search for lower electronic states. rev-vdW-DF2's also tested for a magnet, and the other methods have spin only where it found one. Free molecules and solids were relaxed in rev-vdW-DF2 too, in cells and meshes of their own, and each method has one cutoff for them and the slab. Atoms count as bonded within 1.22 times the sum of their covalent radii plus 0.1 Å, and hollows of different stacking aren't told apart. Wavenumbers are with the slab held still, so by the reduced mass the stretch of a bond to one of its atoms is too low, by up to about half where that atom is much the lighter.", "search": "The learned potential PET-MAD relaxed 112 starts, which were made by docking it at random sites. It then tried 96 changes to the lowest. Another learned potential relaxed 144 more starts. DFT relaxed 4 of the proposed structures.", "known_errors": ["Against 9 binding energies of H, O and small molecules on Ru, Rh and Ir, derived from measurements, the mean absolute error was 0.33 eV (29% of the mean size) in rev-vdW-DF2, 0.49 (43%) in r²SCAN+rVV10, 0.33 (29%) in optB88-vdW and 0.29 (25%) in RPBE. In rev-vdW-DF2, all of them were too strong. RPBE's error is mostly that of NH₃ and two alkanes, which it binds too weakly or not at all. In rev-vdW-DF2, 7 differences between them of over 0.2 eV (0.61 on average) were 25% off, and 100% had the right sign. So rev-vdW-DF2 missed our pass mark (0.2 eV and 25%, with differences under 50% off and 85% right in sign). Trends between faces are barely tested. No measured case had a halogen, a precursor or a large ligand, or was on Mo or a compound.", "In all 26 whole reactions that were checked against tabulated enthalpies (of metal halides, carbonyls and RuO₄), all four methods put the way from the gaseous precursor to the film too far uphill, by a mean 1.6 to 1.9 eV a molecule (47% to 57% of the mean size). Their spread doesn't show this error, and how it's shared among the steps is unknown.", "A random 75 early fragments were searched again, about three times as hard and from another seed. In rev-vdW-DF2 that found a state over 0.1 eV lower (3% of a mean formation energy) in 6 of them, by at most 0.8 eV. The larger ones among them had had about 50 to 65 starts on PET-MAD, where later ones have 112."], "first_starts_that_became_something_else_on_PET-MAD": {"MoOBr2* + Br*": 31, "MoOBr* + 2 Br*": 10, "MoBr2* + Br* + O*": 3, "MoO* + 3 Br*": 1}, "adsorption_energy_eV": {"reaction": "MoOBr3(g) → MoOBr3*", "unpaired_electrons_in_the_gas": 1, "rev-vdW-DF2": -3.69, "r²SCAN+rVV10": -4.02, "optB88-vdW": -3.63, "RPBE": -1.96, "range": "2.06 eV, 62% of their mean size (0.39 eV without RPBE)", "signs": "agree"}, "formation_energy_eV": {"reaction": "Mo(solid) + 3 HBr(g) + H2O(g) → MoOBr3* + 2.5 H2(g)", "rev-vdW-DF2": -4.38, "r²SCAN+rVV10": -4.78, "optB88-vdW": -4.66, "RPBE": -2.88, "range": "1.90 eV, 46% of their mean size (0.40 eV without RPBE)", "signs": "agree"}, "desorption": {"about": "Whole, by detailed balance with an ideal gas, assuming that every collision sticks with no barrier, on 15 sites a nm². It may react sooner. The adsorbate's atoms vibrate harmonically on a rigid slab, with imaginary modes and those under 50 cm⁻¹ raised to that, which understates the entropy of what is loosely bound.", "°C": [200, 300, 400], "rev-vdW-DF2_zero_point_change_on_adsorbing_eV": 0.02, "free_energy_of_adsorption_at_10_Pa_eV": {"rev-vdW-DF2": [-2.15, -1.84, -1.53], "r²SCAN+rVV10": [-2.48, -2.17, -1.86], "optB88-vdW": [-2.09, -1.78, -1.47], "RPBE": [-0.42, -0.11, 0.2]}, "log10_rate_constant_per_s": {"rev-vdW-DF2": [-19.3, -12.6, -7.9], "r²SCAN+rVV10": [-22.7, -15.5, -10.4], "optB88-vdW": [-18.6, -12.0, -7.5], "RPBE": [-0.9, 2.6, 5.0], "range": [21.8, 18.1, 15.4], "range_without_RPBE": [4.1, 3.5, 2.9]}}, "in_rev-vdW-DF2": {"bonded": "Mo to 2 Mo and 5 Si; Br to 1 Si (×3); O to 1 Mo and 2 Si", "bonds_to_the_slab_Å": {"Mo1–Si(s)": [2.5, 2.55, 2.59, 2.62, 2.73], "Mo1–Mo(s)": [3.2, 3.23], "Br2–Si(s)": [2.38], "Br3–Si(s)": [2.38], "Br4–Si(s)": [2.9], "O5–Si(s)": [1.73, 1.82], "O5–Mo(s)": [2.42]}, "own_bonds_Å": {"Mo1–Br2": 2.9, "Mo1–Br3": 2.81, "Mo1–Br4": 2.62, "Mo1–O5": 2.35}, "bader_charge_e": -2.47, "bader_charges_e": {"Mo1": 0.61, "Br2": -0.55, "Br3": -0.53, "Br4": -0.47, "O5": -1.53}, "work_function_eV": {"clean": 4.58, "with_it": 4.96}, "d_band_centre_of_the_bonded_atoms_when_clean_eV": -0.28, "largest_move_of_a_slab_atom_Å": 0.56, "wavenumbers_cm-1": "33 49 61 63 70 105 125 158 163 186 206 239 268 385 554", "poses_and_their_eV_above_it_on_the_structures_mesh": [["Mo to 2 Mo and 5 Si; Br to 1 Si (×3); O to 1 Mo and 2 Si", 0.0], ["Mo to 2 Mo and 5 Si; Br to 1 Si (×3); O to 1 Mo and 1 Si", 0.25], ["Mo to 2 Mo and 5 Si; Br to 1 Mo; Br to 1 Si (×2); O to 2 Si", 0.32]], "structure_Å": "Mo1 0.00 0.00 0.79; Br2 -1.88 1.34 2.55; Br3 0.32 -2.23 2.47; Br4 1.90 0.84 2.38; O5 -2.23 -0.66 0.46; Si(s) 0.03 0.00 -1.75; Mo(s) -0.80 2.40 -1.17; Mo(s) 2.44 -0.82 -1.16; Si(s) -1.38 -1.75 -0.57; Si(s) 1.52 1.58 -0.40; Si(s) -2.42 1.14 0.24; Si(s) 0.90 -2.35 0.16; Mo(s) -4.01 -0.81 -1.18"}, "doubts": ["Some of these results are doubtful; see the notes after them."], "notes_on_the_results": {"doubts": ["In DFT 1 of its 4 starts didn't stay whole, and the lowest of those became MoOBr2* + Br*, so this minimum may be a high and short-lived one, whose energy is no guide to how strongly the face binds it."]}, "run_times": ["a search for a fragment's poses with the learned potential PET-MAD (89 atoms): 894 s on 16 vCPUs (AMD EPYC).", "relaxations with a learned potential, and not DFT (89 atoms): 17 s on one shared H100.", "rev-vdW-DF2 relaxation of a slab, 5 runs (84 to 89 atoms): 23 to 248 s each on 16 vCPUs (AMD EPYC).", "rev-vdW-DF2 single point on a slab, with a search for lower electronic states, 3 runs (84 to 89 atoms): 16 to 272 s each on 16 vCPUs (AMD EPYC).", "r²SCAN+rVV10 single point on a slab, with a search for lower electronic states, 2 runs (84 to 89 atoms): 92 to 145 s each on 16 vCPUs (AMD EPYC).", "optB88-vdW single point on a slab, with a search for lower electronic states, 2 runs (84 to 89 atoms): 29 to 55 s each on 16 vCPUs (AMD EPYC).", "RPBE single point on a slab, with a search for lower electronic states, 2 runs (84 to 89 atoms): 38 to 41 s each on 16 vCPUs (AMD EPYC).", "rev-vdW-DF2 force constants of an adsorbate by finite differences in the DFT code (89 atoms): 435 s on 16 vCPUs (AMD EPYC)."]}